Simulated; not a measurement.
{"series": "Capture at the levels of Ag_Al in wurtzite AlN", "what_changes": "the charge", "about": "These values are gathered from the members' own records, and the series may have further members that aren't given here. A pair of members is compared in the methods that have both. The methods disagree on it if two put it in opposite orders, each by more than any stated margin, and it's otherwise too close to tell if one is within that margin. Signs are counted likewise. A percentage is null where the mean size is within the margin. Agreement between methods doesn't show that they're right.", "quantities": [{"quantity": "the level above the valence band, in eV", "methods_and_checks": ["DFT, in supercells of 120 to 224 sites, with the screened hybrid HSE06, r²SCAN with 1/ε∞ of exact exchange (DD-r²SCAN), the middle-range hybrid HISS and plain r²SCAN. Each has its own band edges and its own curves, along the line between the two charges' minima. A small v is a vacancy. HSE06's levels passed their lab check, missing 55 measured ones, mostly in Si, Ge and GaN, by 0.13 eV on average (10% of the gap), while HISS's and r²SCAN's failed it. HSE06's differences within a host missed by 0.14 eV, nearly their own mean size, its only three in oxides were about 0.4 eV too shallow, and no gate oxide or silicon nitride was checked."], "members": [{"member": "(+1/0)", "HSE06": 1.01, "DD-r²SCAN": 1.53, "r²SCAN": 0.59}, {"member": "(0/-1)", "HSE06": 1.72, "DD-r²SCAN": 2.2, "HISS": 2.06, "r²SCAN": 1.34}, {"member": "(-1/-2)", "note": "Its own record has further notes.", "HSE06": 2.44, "DD-r²SCAN": 2.92, "HISS": 2.81, "r²SCAN": 2.07}]}, {"quantity": "the mean of the two charges' relaxation energies, in eV", "methods_and_checks": ["DFT, in supercells of 120 to 224 sites, with the screened hybrid HSE06, r²SCAN with 1/ε∞ of exact exchange (DD-r²SCAN), the middle-range hybrid HISS and plain r²SCAN. Each has its own band edges and its own curves, along the line between the two charges' minima. A small v is a vacancy. These missed their lab check: 20 in HSE06, mostly in GaN, were too large by 0.17 eV on average (53% of their mean), as an offset and not a factor, though changes within a host were good to 28%."], "members": [{"member": "(+1/0)", "HSE06": 0.49, "DD-r²SCAN": 0.52, "HISS": 0.54, "r²SCAN": 0.45}, {"member": "(0/-1)", "HSE06": 0.51, "DD-r²SCAN": 0.54, "r²SCAN": 0.48}, {"member": "(-1/-2)", "note": "Its own record has further notes.", "HSE06": 0.64, "DD-r²SCAN": 0.68, "HISS": 0.74, "r²SCAN": 0.6}]}, {"quantity": "the classical barrier to capturing a hole, in eV, where the level is in the gap and the curves give one under 2.5", "methods_and_checks": ["DFT, in supercells of 120 to 224 sites, with the screened hybrid HSE06, r²SCAN with 1/ε∞ of exact exchange (DD-r²SCAN), the middle-range hybrid HISS and plain r²SCAN. Each has its own band edges and its own curves, along the line between the two charges' minima. A small v is a vacancy. These missed their lab check: half of 16 in HSE06 were 0.12 to 2.3 eV where the measured activation energy is under 0.09, so a high one doesn't show that the real capture is slow."], "members": [{"member": "(+1/0)", "r²SCAN": 0.01}, {"member": "(0/-1)", "note": "HSE06's, DD-r²SCAN's, HISS's and r²SCAN's rest on an extended curve."}, {"member": "(-1/-2)", "note": "Its own record has further notes. HSE06's, DD-r²SCAN's, HISS's and r²SCAN's rest on an extended curve."}]}]}